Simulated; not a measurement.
{"film": "amorphous In–Ga–Zn oxide (In:Ga:Zn = 1:2:1)", "defect": "an oxygen vacancy", "method": "Plane-wave PAW DFT in VASP 6.6.1, with the potentials In_d, Ga_d_GW, Zn, O and H, at 450 eV, in a periodic amorphous cell of about 72 metal atoms, made self-consistent at the one k-point (¼, ¼, ¼). Each run begins with a rough one in PBEsol, which in a charged cell gives a BRMIX warning, as it starts from neutral atoms. Every run is a single point at a structure that r²SCAN relaxed in our DFT code, in a cell that a learned potential had quenched. A defect's structure is a minimum from a search about one site. It needn't be the lowest there, nor its charge the stable one. The cell has one defect for about 100 O, and a uniform background cancels any charge. Its O are matched to the perfect film's by the least movement, which also names any vacant site, and a distance from the defect is from the nearest of that site and its H. r²SCAN and LAK are meta-GGAs, and HSE06 is a screened hybrid. A shift is a core electron's binding energy, as XPS sees it, less its element's mean in the perfect cell. An initial-state shift has no hole, and is that of the depth of r²SCAN's 1s level, for the metals too. A shift with the hole comes from the cost in total energy of taking an electron from one atom's O 1s, In 3d, Ga 2p or Zn 2p shell and out of the cell, while the valence electrons relax, without spin, and the atoms and the other core electrons are held. That cost less the 1s level's depth is set against its mean over eight O, or two atoms of that metal, drawn at random from the perfect cell, and the difference is added to the initial-state shift. A defect's cell is aligned with the perfect one on the levels of the half of the atoms that lie furthest from the defect. The atoms described are any hydroxyl's O, the nearest metal to any H on metal and, where electrons are trapped, the nearby metal or pair of metals whose spheres gain most s electrons in r²SCAN. Beside an H, those must also match the metals that hold the electrons in our DFT code. If that leaves no O or no metal, the most changed one is added, which is that within 4 Å whose 1s level the defect moves most, up or down. In, Ga and Zn count as bonded to O within 2.65, 2.35 and 2.5 Å, and to H within 2.45, 2.2 and 2.25, and H to O within 1.3.", "film's_making": "The film is modelled by 8 cubic, periodic and stoichiometric cells of 171 atoms, with no surface and no hydrogen of their own. A learned potential cooled each from a melt, at 10 K/ps from 1,900 to 700 K, at no pressure. r²SCAN relaxed the cells to zero pressure, though a cube keeps a shear stress of about 1 GPa, and aged them: it put a vacancy (neutral, and +2) or a proton at each O, or a hydride beside each metal atom, relaxed, undid that and relaxed again, and kept any form that was over 0.04 eV lower with no O–O or metal–metal bond. A wider search can still find lower ones. A sputtered or ALD film isn't made so, and its structure may differ.", "known_errors": "An initial-state shift can have the wrong sign beside a defect: in our first 450 or so defects, r²SCAN's hole added 0.4 to 1.0 eV at a hydroxyl, and took 0.3 to 1.0 eV from a metal with trapped electrons, 0.2 ± 0.1 from a hydride's metal and 0.1 ± 0.2 from an O beside a vacancy. Beside a charged defect that was alone, with no free carriers, the shifts would be roughly 0.2 eV higher for each positive charge and lower for each negative one, which can be 100% of them, and that isn't added. The few drawn atoms leave the zero of the shifts with a hole unsure by about 0.04 eV, or 8% of a shift of 0.5 eV. In five defects' cells, a cutoff of 600 eV or four k-points moved r²SCAN's shifts by at most 0.01 eV, or 2% of their mean size. Between gases, such shifts were within about 5% of those of PySCF with all electrons, though each metal had only two or three gases. No larger cell was tried, and no second code has repeated a film.", "lab_check": "Against hydroxyls' measured O 1s shifts in eight crystalline hydroxides and oxyhydroxides, r²SCAN's were 14% (0.16 eV) off on average, mostly too small, which passes our bar of 25%. LAK's and HSE06's were 12% off. In amorphous InGaZnO₄, ZnGa₂O₄ and ZnAl₂O₄, seven separations of O 1s from a metal's line, less the same in that metal's own oxide, were 92% (0.23 eV) off in r²SCAN, which misses that bar, though the sources themselves scatter by 0.1 to 0.3 eV. The shifts of metal–metal bonds in GaSe and InSe had the right sign and were 33% too small, but are too few for a test. No shift at a vacancy or a hydride was checked.", "series": "XPS shifts: oxygen vacancies in amorphous In–Ga–Zn oxide (In:Ga:Zn = 1:2:1)", "cell": {"name": "cell 5, site 157", "atoms_with_no_defect": "In18 Ga36 Zn18 O99", "side_Å": 13.03, "film's_density_g/cm³": 5.66}, "charge": "0", "metals_about_the_vacant_site_in_the_perfect_film": "In2GaZn", "atoms_within_4_Å_of_the_defect_or_described_below,_by_their_numbers_in_this_cell,_xyz_in_Å": "the vacant site: 0.00 0.00 0.00; Zn 68: -1.02 1.36 0.38; In 2: 0.94 0.31 1.83; In 13: 0.59 -2.00 -0.34; Ga 33: -0.32 0.47 -2.43; O 132: -1.56 1.50 -1.48; O 103: -0.12 -1.35 -2.32; O 166: 1.31 1.30 -2.02; O 147: 1.26 -1.90 1.75; O 165: -2.61 0.68 1.33; O 149: 2.62 -1.49 -0.62; O 154: 2.75 1.05 1.01; In 7: 3.10 0.49 -0.93; O 168: -1.34 -2.94 -0.58; O 145: -0.77 3.33 0.82; O 134: -0.40 -0.49 3.53; O 161: -2.15 -2.07 2.06; O 74: 0.71 2.28 2.75; Ga 19: -2.14 -0.08 2.97; Ga 28: -2.86 -2.45 0.35; O 87: -3.68 -1.12 -0.63", "about_this_form": ["In r²SCAN this form's highest filled level lies 0.3 to 0.7 eV under the conduction edge. "], "atoms": [{"line": "O 1s of atom 132", "is": "the most changed O within 4 Å", "neighbours_(and_how_many_O_each_metal_has)": "Ga at 1.85 Å (4 O), Ga at 1.87 Å (4 O), Zn at 1.94 Å (3 O)", "from_the_defect_Å": 2.62, "in_the_perfect_film": "Ga at 1.83 Å (4 O), Ga at 1.90 Å (5 O), Zn at 1.92 Å (4 O)", "moved_from_there_Å": 0.11, "initial-state_shift_in_r²SCAN_eV": 0.2, "of_which_the_change_from_the_perfect_film_eV": 0.32, "shift_with_the_hole_eV": {"r²SCAN": 0.16, "LAK": 0.15, "HSE06": 0.15}}, {"line": "In 3d of atom 2", "is": "a metal with a share of the trapped electrons", "neighbours": "O at 2.13, 2.19, 2.23, 2.30 and 2.47 Å; nearest metal Zn at 2.66 Å", "from_the_defect_Å": 2.08, "in_the_perfect_film": "O at 2.09, 2.14, 2.14, 2.18, 2.23 and 2.36 Å; nearest metal Ga at 3.01 Å", "moved_from_there_Å": 0.24, "s_electrons_gained_in_r²SCAN": 0.11, "initial-state_shift_in_r²SCAN_eV": -0.13, "of_which_the_change_from_the_perfect_film_eV": 0.15, "shift_with_the_hole_eV": {"r²SCAN": -0.75, "LAK": -0.76, "HSE06": -0.82}}, {"line": "Zn 2p of atom 68", "is": "a metal with a share of the trapped electrons", "neighbours": "O at 1.94, 1.97 and 2.04 Å; nearest metal In at 2.66 Å", "from_the_defect_Å": 1.74, "in_the_perfect_film": "O at 1.92, 1.93, 1.96 and 1.99 Å; nearest metal Ga at 2.90 Å", "moved_from_there_Å": 0.27, "s_electrons_gained_in_r²SCAN": 0.05, "initial-state_shift_in_r²SCAN_eV": 0.42, "of_which_the_change_from_the_perfect_film_eV": 0.57, "shift_with_the_hole_eV": {"r²SCAN": -0.46, "LAK": -0.56, "HSE06": -0.54}}], "other_atoms_within_4_Å": {"columns": "the atom (and its neighbours), its distance from the defect in Å, its initial-state shift in r²SCAN, and the change in that from the perfect film, in eV", "rows": ["In 13 (5 O, was 6 O) 2.11 0.15 0.46", "Ga 33 (4 O, was 5 O) 2.49 -0.12 0.06", "O 103 (InGa2, was InGa2Zn) 2.68 0.65 0.04", "O 166 (InGa2) 2.74 0.37 0.29", "O 147 (In4) 2.87 0.11 0.10", "O 165 (Ga2Zn) 3.01 -0.22 -0.15", "O 149 (In3) 3.08 -0.42 0.15", "O 154 (In2Zn) 3.11 -0.71 -0.07", "In 7 (5 O) 3.28 0.20 0.06", "O 168 (InGa2Zn) 3.28 -0.01 -0.10", "O 145 (InZn3) 3.52 0.16 -0.20", "O 134 (In3Ga, was In2Ga) 3.59 -0.25 0.01", "O 161 (In2Ga2) 3.63 0.15 0.03", "O 74 (InGaZn2, was InGaZn) 3.64 -0.48 -0.21", "Ga 19 (5 O) 3.66 -0.08 0.05", "Ga 28 (4 O) 3.78 -0.47 -0.27", "O 87 (Ga2Zn) 3.90 -0.34 -0.18"]}, "initial-state_shifts_in_r²SCAN_of_the_cell's_98_O": {"mean_change_from_the_perfect_film_of_the_13_within_4_Å_eV": 0.0, "greatest_eV": {"here": 1.01, "at_the_same_sites_in_the_perfect_film": 1.03}, "number_over_+0.8_eV": {"here": 5, "at_the_same_sites_in_the_perfect_film": 4}}, "mean_seconds_for_one_hole_on_16_vCPUs,_with_the_last_two_starting_from_r²SCAN's_orbitals": {"the start in PBEsol": 315, "r²SCAN": 547, "LAK": 567, "HSE06": 2831}, "run_times": ["r²SCAN ground state, with core levels and field gradients, in VASP, 2 runs (170 to 171 atoms): 475 to 551 s each on 16 vCPUs (AMD EPYC).", "single points with a core hole in r²SCAN, then LAK, then HSE06, in VASP, 3 runs (170 atoms): 2,973 to 6,116 s each on 16 vCPUs (AMD EPYC, Intel Xeon).", "LAK ground state, with core levels and field gradients, in VASP (170 atoms): 1,114 s on 16 vCPUs (AMD EPYC).", "HSE06 ground state, with core levels and field gradients, in VASP (170 atoms): 3,703 s on 16 vCPUs (AMD EPYC)."]}